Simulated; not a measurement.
{"formula": "Cs3FeO4", "space_group": "Imm2", "property": "electric field gradients and quadrupole couplings", "method": {"name": "r²SCAN+U (U = 2.5 eV on Fe)", "program": "dft", "known_error": "In our tests on 74 crystals, none a known magnet or with a U, 83 quadrupole couplings lay typically 10% from the measured ones, but small ones can be far off, and in four salts with nearly degenerate d orbitals Fe's Mössbauer splittings were mostly 1.6 to 3 times too large."}, "notes": ["The gradients are for atoms at rest. Vzz is the tensor's principal value of largest size. A coupling is the size of eQVzz/h, for the isotope's tabulated quadrupole moment Q (Stone, IAEA, INDC(NDS)-0833, 2021). A site's number counts its element's sites in the structure's order.", "The gradients are those of the magnetic state, whose order, uneven filling of the orbitals or slight distortion can give a site a gradient or an asymmetry that the structure's symmetry forbids. Where it makes a site's atoms differ, the largest is given. An NQR line leaves out the hyperfine field of that order, which would split it.", "The remaining notes are on the crystal's structure and ground state.", "In our tests on oxides, the gap in r²SCAN with a U missed measured ones by 0.5 eV on average, and was about as often too wide as too narrow.", "r²SCAN+U can choose the wrong magnetic order, or give one to a crystal that really has none."], "caution": "The crystal's structure or ground state is in some doubt; see the notes after the results.", "structure": {"cell": {"a": 6.238, "b": 9.119, "c": 6.564}, "sites": [["Cs", "2a", 0, 0, 0], ["Cs", "4d", 0, 0.242, 0.4826], ["Fe", "2b", 0, 0.5, 0.026], ["O", "4c", 0.2795, 0, 0.6772], ["O", "4d", 0, 0.3299, 0.9056]], "relaxed_in": "r²SCAN+U (U = 2.5 eV on Fe)", "starting_structure": "a calculated one from the Open Quantum Materials Database"}, "values": {"sites": {"Cs1": {"Vzz_1e21_V_per_m2": -7.33, "asymmetry": 0.59, "isotope": "133Cs", "quadrupole_coupling_size_MHz": 0.608, "highest_NQR_line_MHz": 0.125}, "Cs2": {"Vzz_1e21_V_per_m2": 11.3, "asymmetry": 0.48, "isotope": "133Cs", "quadrupole_coupling_size_MHz": 0.941, "highest_NQR_line_MHz": 0.197}, "Fe": {"Vzz_1e21_V_per_m2": -10.2, "asymmetry": 0.71}, "O1": {"Vzz_1e21_V_per_m2": 12.8, "asymmetry": 0.34, "Vzz_axis": "towards a neighbouring Fe", "isotope": "17O", "quadrupole_coupling_size_MHz": 7.92, "highest_NQR_line_MHz": 2.32}, "O2": {"Vzz_1e21_V_per_m2": 4.89, "asymmetry": 0.28, "Vzz_axis": "at 25° to its shortest bond (to Fe)", "isotope": "17O", "quadrupole_coupling_size_MHz": 3.03, "highest_NQR_line_MHz": 0.894}}}, "ground_state": {"method": "r²SCAN+U", "program": "dft", "energy_above_hull_meV_per_atom": 37, "magnetic_order": "antiferromagnetic"}, "notes_on_the_results": {"notes": ["By Löwdin's projections, O1's p orbital along the axis of Vzz holds 1.37 electrons, and the two across it 1.73 each on average; O2's p orbital along the axis of Vzz holds 1.53 electrons, and the two across it 1.69 each on average. These counts move charge from anions to cations, so they compare only between sites with like neighbours, and to about 0.03 electron. In our tests such counts followed large changes of a gradient, but not always those of about 10%.", "The remaining notes are on the crystal's structure and ground state.", "The crystal lies 37 meV per atom above another structure of this formula, one built by analogy with a form of Cs₃NbO₄, in space group P2_1/c.", "The electrons with a U may settle in several states, and this is the lowest that a search found in this cell."]}, "run_times": {"this_property": ["r²SCAN+U single point with electric field gradients (16 atoms, 108 k-points, spin-polarised): 44 s on 16 vCPUs (Intel Xeon).", "r²SCAN+U single point (16 atoms, 108 k-points, spin-polarised): 42 s on 16 vCPUs (Intel Xeon).", "Together these used 23 vCPU-minutes."]}}